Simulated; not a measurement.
{"formula": "YNi4Au3O12", "space_group": "Im-3", "property": "Bader charges", "method": {"name": "r²SCAN+U (U = 2.4 eV on Ni), with Bader's analysis of the density", "program": "our DFT code", "known_error": "In our tests on over 100 crystals, our DFT code's and VASP's mean charges of an element differed by 0.01 e in the median, and by about 0.3 e at most, in perchlorates, where our DFT code's match a calculation with all the electrons."}, "notes": ["A Bader charge is not an oxidation state: in a salt it's usually smaller, and in an alloy it also counts how the atoms share the space.", "Our own script averages the atoms' charges, and gives any maximum of the density on a bond between two like atoms of a non-metal or metalloid to those atoms.", "Electrons between the atoms, as in an electride, count as an atom's unless the density has a maximum there.", "The values leave out spin–orbit coupling.", "The remaining notes are on the crystal's structure and ground state.", "r²SCAN+U can choose the wrong magnetic order, or give one to a crystal that really has none."], "caution": "The crystal's structure or ground state is in some doubt; see the notes after the results.", "structure": {"cell": {"a": 7.415}, "sites": [["Y", "2a", 0, 0, 0], ["Ni", "8c", 0.25, 0.25, 0.25], ["Au", "6b", 0, 0.5, 0.5], ["O", "24g", 0, 0.174, 0.2938]], "relaxed_in": "r²SCAN+U (U = 2.4 eV on Ni)", "starting_structure": "a calculated one from the Open Quantum Materials Database"}, "values": {"mean_charges_e": {"Y": 2.29, "Ni": 1.46, "Au": 1.27, "O": -0.99}, "mean_basin_volumes_Å3": {"Y": 11.7, "Ni": 7.5, "Au": 14.7, "O": 9.9}}, "ground_state": {"method": "r²SCAN+U", "program": "our DFT code", "energy_above_hull_meV_per_atom": 0, "magnetic_order": "ferromagnetic"}, "notes_on_the_results": {"notes": ["The remaining notes are on the crystal's structure and ground state.", "The Ni ions lie on a symmetry axis and, by a rough count from the net moment, may have their d level partly filled, and no run started from a Jahn–Teller distortion that alternates from ion to ion. So r²SCAN+U could have missed a gap that needs such a distortion, or an order of the orbitals or charges.", "The crystal comes out as a metal with its U, which suits insulators: a U favours moments, and an order of charges or orbitals that would open a gap can be missed."]}, "run_times": {"this_property": ["Our DFT code, r²SCAN+U single point with Bader charges (20 atoms, 8×8×8 k-mesh, spin-polarised): 34 s on 16 vCPUs (AMD EPYC)."]}}